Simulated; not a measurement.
{"formula": "CsCl", "space_group": "Pm-3m", "property": "the optical frequencies, with the atoms that move in each", "method": {"name": "lattice dynamics at Γ, starting from the crystal as relaxed in r²SCANh", "program": "our DFT code", "run_in": "r²SCANh", "as_run": ["Our DFT code calculated the vibrations at Γ by perturbation theory in r²SCANh, for the relaxed crystal."], "in_general": "The harmonic frequencies at the zone centre of the primitive cell are calculated in the ground state's own method and magnetic order, for a metal or an insulator. They leave out the longitudinal shift, anharmonicity and the rest of the zone, so they can't show that a crystal is stable. Against 15 or more crystals' measurements, r²SCAN's and HSE06's highest frequency was typically 2 or 3% off, more if soft. Our DFT code gives the force constants, or VASP the forces on displaced atoms, from which our own scripts take them. The scripts impose the crystal's symmetry and the acoustic sum rule, and find the modes."}, "notes": ["Our DFT code calculated the vibrations at Γ by perturbation theory in r²SCANh, for the relaxed crystal."], "structure": {"cell": {"a": 4.136}, "sites": [["Cs", "1a", 0, 0, 0], ["Cl", "1b", 0.5, 0.5, 0.5]], "relaxed_in": "r²SCANh", "starting_structure": "a measured one from the Crystallography Open Database"}, "values": {"lowest_optical_vibration_at_Γ_in_cm⁻¹": 95, "highest_vibration_at_Γ_without_the_longitudinal_shift_in_cm⁻¹": 95}, "notes_on_the_results": {"notes": ["Optical vibrations at Γ in cm⁻¹: 95 (×3). Its kinetic energy is 79% Cl and 21% Cs. In a polar crystal these are the transverse frequencies.", "Each element's frequency in cm⁻¹, if one of its atoms moved in every primitive cell, all in step, with the other atoms held, as a root mean square over sites and directions: Cs 44 and Cl 85. The root mean square of all the frequencies at Γ, with the three acoustic ones as zero, is 67 cm⁻¹."]}, "run_times": {"this_calculation": ["Our DFT code, r²SCANh DFPT Γ-point phonons with their ground state (2 atoms, 128 k-points): 18 s on 16 vCPUs (Intel Xeon)."]}}